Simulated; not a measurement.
{"formula": "CaRh2TeO6", "space_group": "R3", "property": "relaxed structure and formation energy", "method": {"name": "r²SCAN", "program": "dft", "known_error": "On oxides and halides in our tests, it missed measured formation enthalpies by 0.07 eV per atom and volumes by 1% on average. Its competing phases and elements may have used any of our builds. Put on one zero, their energies agreed within 0.13 meV per atom in nine of ten, but about one magnetic run in fifty ended in another state."}, "notes": ["A learned potential took the relaxation's first steps, and DFT finished it. No distortion of lower symmetry was looked for, except any that an order of spins or orbitals brings, so the crystal may be unstable against one.", "The values with spin–orbit coupling rest on a further run, with no atom moved. All the others leave it out.", "The hull is built from a list of measured and predicted phases of these elements, in the same method. Most of those were relaxed by a learned potential and then loosely by DFT, which in a few left the potential's cell as it was.", "In our tests the cohesive energies of 22 transition metals missed by 0.4 eV per atom on average, and a compound carries its elements' errors in proportion.", "A label such as Rh1 counts that element's sites, in the structure's order.", "The formation energy is relative to fcc Ca, fcc Rh, trigonal Te and O₂ molecules.", "Our list of phases has no other structure of this formula, so none was compared."], "caution": "Some of these results are doubtful; see the notes after them.", "values": {"formation_energy_eV_per_atom": -1.411, "energy_above_hull_meV_per_atom": 103, "cohesive_energy_eV_per_atom": 4.64, "band_gap_eV": 0.86, "gap_is_direct": false, "least_direct_gap_eV": 1.15, "density_g_per_cm3": 6.57, "volume_Å3_per_atom": 11.87, "magnetic_order": "none", "formation_energy_with_spin_orbit_eV_per_atom": -1.407, "band_gap_with_spin_orbit_eV": 0.81, "least_direct_gap_with_spin_orbit_eV": 1.12, "dimensions_of_bonding": 3, "is_polar": true, "nearest_neighbours_Å": {"Rh–O": 2.01, "Te–O": 2.09, "Ca–O": 2.32}, "neighbours": {"Ca": "6 O (3 at 2.32 and 3 at 2.49 Å) [3 more O at 3.12 Å]", "Rh1": "6 O (3 at 2.01 and 3 at 2.09 Å) [RhO₆ octahedron, angles 79 to 105°]", "Rh2": "6 O (3 at 2.04 and 3 at 2.07 Å) [RhO₆ octahedron, angles 77 to 98°]", "Te": "6 O (3 at 2.09 and 3 at 2.24 Å)", "O1": "2 Rh at 2.01 and 2.04 Å, 1 Te at 2.24 Å and 1 Ca at 2.49 Å", "O2": "2 Rh at 2.07 and 2.09 Å, 1 Te at 2.09 Å and 1 Ca at 2.32 Å"}, "shortest_distances_of_other_pairs_Å": {"Ca–Rh": 3.02, "Rh–Rh": 3.86}, "lowest_mixture_of_other_formulas": [{"formula": "Rh2O3", "space_group": "Pbcn", "share_of_atoms": 0.5, "formation_energy_eV_per_atom": -0.894, "structure_is_from": "the Materials Project"}, {"formula": "CaTeO3", "space_group": "P4_3", "share_of_atoms": 0.5, "formation_energy_eV_per_atom": -2.134}], "energy_above_that_mixture_meV_per_atom": 103}, "structure": {"cell": {"a": 5.561, "c": 13.295}, "sites": [["Ca", "3a", 0, 0, 0], ["Rh", "3a", 0, 0, 0.2272], ["Rh", "3a", 0, 0, 0.7326], ["Te", "3a", 0, 0, 0.5141], ["O", "9b", 0.0642, 0.3481, 0.8072], ["O", "9b", 0.0928, 0.7133, 0.2912]], "relaxed_in": "r²SCAN", "before_relaxation": {"source": "a calculated one from the Alexandria database", "space_group": "R3", "cell": {"a": 5.605, "c": 13.657}, "sites": [["Ca", "3a", 0, 0, 0], ["Rh", "3a", 0, 0, 0.2223], ["Rh", "3a", 0, 0, 0.7285], ["Te", "3a", 0, 0, 0.5125], ["O", "9b", 0.0603, 0.3501, 0.8013], ["O", "9b", 0.0889, 0.7107, 0.2871]]}}, "notes_on_the_results": {"notes": ["Through its 6 O, Ca shares a face with 1 Rh, edges with 3 Rh, and corners with 3 Rh and 6 Te. Through its 6 O, Rh1 shares a face with 1 Ca, edges with 3 Te, and corners with 3 Ca and 6 Rh (Rh–O–Rh 143 to 144°). Through its 6 O, Rh2 shares a face with 1 Te, edges with 3 Ca, and corners with 6 Rh (Rh–O–Rh 143 to 144°) and 3 Te. Through its 6 O, Te shares a face with 1 Rh, edges with 3 Rh, and corners with 6 Ca and 3 Rh.", "No moments survive from a start with parallel spins.", "The band gap is indirect, from a point near k = (0.56, −0.14, 0.49) to a point near k = (0, 0, 0.27). The least direct gap lies at a point near k = (0, 0, 0.2). Here k is in the reciprocal axes of the conventional cell.", "In our tests on compounds of Rh, Ir, Pd, Pt or Au with oxygen or a halogen, so narrow a gap in r²SCAN was typically 45 to 65% narrower than HSE06's, which may itself be too wide."]}, "run_times": {"relaxation_and_ground_state": ["The learned potential PET-MAD, first guess at the structure, which DFT may not use (10 atoms): 13 s on 4 vCPUs (AMD EPYC).", "r²SCAN single point, 4 runs (10 atoms): from 6 s (98 k-points) to 14 s (400 k-points) on 4 vCPUs (AMD EPYC), summing to 42 s.", "r²SCAN relaxation (10 atoms, 162 k-points, 7 steps): 19 s on 4 vCPUs (AMD EPYC).", "r²SCAN single point with band energies (10 atoms, 6×6×6 k-mesh, bands at 174 k-points): 9 s on 16 vCPUs (AMD EPYC).", "r²SCAN single point with band energies, 2 runs (10 atoms, 6×6×6 k-mesh): 10 s (bands at 31 k-points) and 11 s (bands at 15 k-points) on 4 vCPUs (AMD EPYC).", "r²SCAN+SOC single point with band energies (10 atoms, 98 k-points, bands at 13 k-points): 8 s on 16 vCPUs (AMD EPYC).", "Together these used 11 vCPU-minutes."]}}